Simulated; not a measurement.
{"property": "XPS core-level shifts at a defect", "host": "4H-SiC", "formula": "SiC", "space_group": "P6_3mc", "defect": "As on a site of Si next to B on a site of C", "symbol": "As_Si–B_C(0)", "charge": 0, "series": ["Core-level shifts of B in 4H-SiC", "Core-level shifts of As in 4H-SiC", "Core-level shifts of the host's atoms around a guest on a site of Si next to B on a site of C in 4H-SiC"], "method": "Every value is calculated by DFT, and not measured, in the plane-wave PAW program VASP 6.6.1. The cell has 160 sites, on a lattice from r²SCAN in our DFT code, with one mean-value k-point, a cutoff of 410 eV and the PAW files As_GW, B_GW, C and Si_GW. The start is the lowest state of this charge in an earlier search of many sites, shapes and spins, in r²SCAN and HSE06. Its relaxation is in the meta-GGA r²SCAN, as a closed shell. That state's bonds, charges and core levels are used to choose at most three atoms, within 5.5 Å of the defect. On that structure, r²SCAN, the screened hybrid HSE06 and the GGA PBEsol give each one's binding energy as the difference of two total energies (ΔSCF), without and with a whole core hole. Its electron leaves the cell, the valence electrons relax, and the atoms and the other core electrons are held. The hole has no spin, and there is no spin–orbit coupling. Such an energy holds a constant of the PAW file, so only its shift is given, from a reference in the same supercell. Our own code aligns each cell with the perfect one by its far atoms' core levels, and takes out the potential of a charged defect's images, as Kumagai and Oba's point charges (Phys. Rev. B 89, 195205) in the crystal's calculated static permittivity. Bader charges are from critic2, with the smooth valence density summed in the whole density's basins, so they can differ from all-electron ones. The warm-ups start from neutral atoms' density, which in a charged cell draws a harmless warning from VASP's mixer (BRMIX).", "definitions": "A positive shift is to a higher binding energy. It's that between two peaks of one sample, with one Fermi level, in the limit of few defects. A defect that moves the Fermi level also moves all the peaks together, which isn't counted. A charged defect's own potential is counted, with no screening by free carriers or by a nearby defect of the other sign. The initial-state part is from the Kohn–Sham core level in the ground state, and the screening part is the rest, which is negative where the electrons screen the hole better than at the reference. The final state is the one that an SCF with a closed shell reached, and there are no satellites, widths or intensities. Few atoms lie beside a dilute defect, so a shift doesn't show that its peak could be seen. A small v is a vacancy.", "lab_check": "This method missed its lab check, whose mark was a mean miss of 25%. On 36 shifts of a host's atom with one or two known bonds changed, r²SCAN's mean miss was 0.63 eV, or 56% of the measured shifts' mean size (59% in HSE06 and 52% in PBEsol). Of the 34 that were measured at 0.3 eV or more, it gave 33 the right sign and 1 almost no shift, but it gave the smaller shift of Si–H in silicon the wrong sign. All are lines of O, C, Si, Ge or As, so no metal's line was checked, and none was measured at a lone defect in a bulk crystal. They are of the same bond at a surface, at an interface or in a film, where its strain, screening and charge differ. Our shift was too large in 13 of the 14 where our defect was charged (mostly O–H), and too small in 15 of the 22 where it was neutral. On 6 shifts between two forms of a guest, mostly in heavily doped or implanted samples, r²SCAN's mean miss was 2.55 eV (89%), with every sign right. Most of that miss is from two shifts in SiO₂ between forms of opposite charge, which it made about 2.5 times too large.", "known_error": "In our tests in r²SCAN, a cell about twice as large moved 35 shifts at 16 charged defects by a mean 0.02 eV (1.5% of their mean size) and at most 0.08, and 12 shifts at 6 neutral ones by a mean 0.04 eV (6%) and at most 0.15, at a deep defect in silicon. A cutoff of 600 eV with harder PAW files for the light elements moved 20 shifts by a mean 0.01 eV (0.7%). Like atoms' core levels in the perfect cells differ by up to 0.04 eV, and mostly by under 0.01, so a shift of under 0.1 eV means little. Searching 61 defects again, with three times the random moves, found a lower state at 7 of their 183 stable charges (4%).", "notes": ["In our test on one pair of gas molecules, the frozen core of this PAW file for B made the B 1s shift 7% larger than all-electron ΔSCF's in PySCF.", "This PAW file for As freezes the shallow 3d shell that holds the hole, which can put its shifts off, above all beside O or F. "], "lines": [{"line": "B 1s", "atom": "B1", "which": "the defect's own B", "neighbours_in_r²SCAN": "3 Si at 1.92 to 1.93 Å and 1 As at 1.93 Å", "Bader_charge_in_r²SCAN_e": -1.72, "against": "the line of B_Si(-1) in the same crystal", "shift_eV": {"r²SCAN": -2.71, "HSE06": -2.74, "PBEsol": -2.46}, "agreement_between_methods": "The three methods agree on the sign. They span 0.28 eV, or 11% of their mean size.", "parts_in_r²SCAN_eV": {"initial_state": -2.47, "screening": -0.24}, "alignment_and_images_included_in_r²SCAN_eV": 0.41, "reference_sites_in_r²SCAN": [{"neighbours": "4 C at 1.77 to 1.78 Å", "Bader_charge_e": 1.7}]}, {"line": "As 3d", "atom": "As2", "which": "the defect's own As", "neighbours_in_r²SCAN": "1 B at 1.93 Å and 3 C at 1.94 to 1.95 Å", "Bader_charge_in_r²SCAN_e": 0.75, "against": "the line of As_Si(+1) in the same crystal", "shift_eV": {"r²SCAN": -1.1, "HSE06": -1.1, "PBEsol": -1.04}, "agreement_between_methods": "The three methods agree on the sign. They span 0.06 eV, or 6% of their mean size.", "parts_in_r²SCAN_eV": {"initial_state": -1.09, "screening": -0.01}, "alignment_and_images_included_in_r²SCAN_eV": -0.35, "reference_sites_in_r²SCAN": [{"neighbours": "4 C at 1.92 Å", "Bader_charge_e": 1.34}]}, {"line": "C 1s", "atom": "C7", "which": "the C whose bonds the defect changes most, or one of several such, which is on or near a site of its own, 1.9 Å from the nearest part of the defect", "neighbours_in_r²SCAN": "3 Si at 1.88 to 1.90 Å and 1 As at 1.94 Å", "Bader_charge_in_r²SCAN_e": -2.28, "against": "the line of C on the same kind of site in the perfect crystal", "shift_eV": {"r²SCAN": 0.51, "HSE06": 0.53, "PBEsol": 0.48}, "shift_from_the_mean_line_of_all_its_sites_eV": {"r²SCAN": 0.53, "HSE06": 0.56, "PBEsol": 0.51}, "agreement_between_methods": "The three methods agree on the sign. They span 0.05 eV, or 10% of their mean size.", "parts_in_r²SCAN_eV": {"initial_state": 0.66, "screening": -0.15}, "alignment_and_images_included_in_r²SCAN_eV": 0.0, "reference_sites_in_r²SCAN": [{"share": 0.5, "neighbours": "4 Si at 1.88 to 1.90 Å", "Bader_charge_e": -2.73, "shift_from_the_mean_eV": -0.03}, {"is_this_atom's": true, "share": 0.5, "neighbours": "4 Si at 1.89 Å", "Bader_charge_e": -2.73, "shift_from_the_mean_eV": 0.03}]}], "structure_in_r²SCAN": {"shape": "One B lies on a 4-fold site of C, with 3 Si at 1.92 to 1.93 Å and 1 As at 1.93 Å. One As lies on a 4-fold site of Si, with 1 B at 1.93 Å and 3 C at 1.94 to 1.95 Å. Those two atoms are 1.93 Å apart. The site of C that holds B is of kind 2 of 2, which has 4 Si at 1.89 Å in the perfect crystal. The site of Si that holds As is of kind 2 of 2, which has 4 C at 1.89 to 1.90 Å in the perfect crystal.", "largest_force_eV_per_Å": 0.02, "triplet_above_the_closed_shell_at_this_structure_and_k_point_eV": 2.9, "nearest_and_most_shifted_atoms": {"columns": "atom, x, y and z (Å from the defect's middle), Bader charge (e), and initial-state shift (eV; As 3d, B 1s, C 1s and Si 2p) from its own site in the perfect crystal, or for one of the defect's own atoms from its reference", "rows": ["B1 -0.787 0.454 -0.321 -1.72 -2.47", "As2 0.787 -0.454 0.321 +0.75 -1.09", "Si3 -0.760 2.262 0.338 +2.58 -0.63", "Si4 -2.341 -0.475 0.337 +2.58 -0.62", "Si5 -0.760 0.438 -2.248 +2.59 -0.61", "C6 0.797 -2.285 -0.323 -2.28 +0.65", "C7 2.382 0.453 -0.321 -2.28 +0.66", "C8 0.797 -0.459 2.274 -2.28 +0.66", "C9 -2.309 3.125 -0.309 -2.74 -0.13", "C10 -3.865 0.435 -0.310 -2.73 -0.12", "C11 -2.309 1.331 -2.849 -2.73 -0.13", "Si12 -0.777 -3.130 0.325 +2.73 +0.07", "Si13 2.324 2.239 0.327 +2.73 +0.07", "Si14 -0.779 0.449 2.840 +2.73 +0.07", "Si15 2.340 -3.139 0.326 +2.74 +0.04", "Si16 2.324 0.443 -2.224 +2.74 +0.07"]}, "references": {"As_Si(+1)": "One As lies on a 4-fold site of Si, with 4 C at 1.92 Å. The site of Si that holds As is of kind 1 of 2, which has 4 C at 1.88 to 1.89 Å in the perfect crystal.", "B_Si(-1)": "One B lies on a 4-fold site of Si, with 4 C at 1.77 to 1.78 Å. The site of Si that holds B is of kind 2 of 2, which has 4 C at 1.89 to 1.90 Å in the perfect crystal."}, "primitive_cell_Å": ["3.0779 0.0000 0.0000", "-1.5390 2.6655 0.0000", "0.0000 0.0000 10.0772"], "supercell_matrix": [[0, 4, 0], [2, -1, -1], [-5, -2, 0]], "nearest_image_Å": 12.3}, "run_times": ["r²SCAN relaxation in VASP, with core levels and a triplet's single point, 3 runs (160 atoms): 277 to 716 s each on 16 vCPUs (AMD EPYC).", "r²SCAN relaxation of the perfect cell in VASP, with core levels and Bader charges (160 atoms): 369 s on 16 vCPUs (AMD EPYC).", "r²SCAN single point in VASP, and its Bader charges in critic2, 4 runs (160 atoms): 212 to 277 s each on 16 vCPUs (AMD EPYC, Intel Xeon).", "r²SCAN single points without a core hole and with each, in VASP, from a semilocal warm-up, 4 runs (160 atoms): 410 to 782 s each on 16 vCPUs (AMD EPYC, Intel Xeon).", "HSE06 single point without a core hole, in VASP, from a semilocal warm-up, 4 runs (160 atoms): 331 to 651 s each on 16 vCPUs (AMD EPYC, Intel Xeon).", "HSE06 single point with a core hole, in VASP, from a semilocal warm-up, 7 runs (160 atoms): 449 to 806 s each on 16 vCPUs (AMD EPYC, Intel Xeon).", "PBEsol single points without a core hole and with each, in VASP, from a semilocal warm-up, 4 runs (160 atoms): 192 to 450 s each on 16 vCPUs (AMD EPYC, Intel Xeon).", "PBEsol single point without a core hole, in VASP, from a semilocal warm-up (160 atoms): 72 s on 16 vCPUs (AMD EPYC)."]}